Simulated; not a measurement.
{"formula": "Ba2BeZrS5", "space_group": "Cmc2_1", "property": "electric field gradients and quadrupole couplings", "method": {"name": "r²SCAN+rVV10", "program": "dft", "known_error": "In our tests on 74 crystals, 83 quadrupole couplings of various elements lay typically 10% from the measured ones, and within 25% four times in five, though small ones can be far off."}, "notes": ["The gradients are for atoms at rest. Vzz is the tensor's principal value of largest size. A coupling is the size of eQVzz/h, for the isotope's tabulated quadrupole moment Q (Stone, IAEA, INDC(NDS)-0833, 2021). A site's number counts its element's sites in the structure's order.", "The remaining notes are on the crystal's structure and ground state.", "The gap in r²SCAN+rVV10 is typically 20 to 30% too narrow, by our tests."], "values": {"sites": {"Ba1": {"Vzz_1e21_V_per_m2": -11.4, "asymmetry": 0.47, "isotope": "137Ba", "quadrupole_coupling_size_MHz": 64.8, "highest_NQR_line_MHz": 33.6}, "Ba2": {"Vzz_1e21_V_per_m2": 5.62, "asymmetry": 0.69, "isotope": "137Ba", "quadrupole_coupling_size_MHz": 32.1, "highest_NQR_line_MHz": 17.3}, "Be": {"Vzz_1e21_V_per_m2": -0.33, "asymmetry": 0.63, "isotope": "9Be", "quadrupole_coupling_size_MHz": 0.419, "highest_NQR_line_MHz": 0.223}, "Zr": {"Vzz_1e21_V_per_m2": -9.33, "asymmetry": 0.27, "isotope": "91Zr", "quadrupole_coupling_size_MHz": 39.7, "highest_NQR_line_MHz": 11.7}, "S1": {"Vzz_1e21_V_per_m2": 5.47, "asymmetry": 0.45, "Vzz_axis": "along a", "isotope": "33S", "quadrupole_coupling_size_MHz": 9.18, "highest_NQR_line_MHz": 4.74}, "S2": {"Vzz_1e21_V_per_m2": -3.48, "asymmetry": 0.66, "Vzz_axis": "at 88° to its shortest bond (to Zr)", "isotope": "33S", "quadrupole_coupling_size_MHz": 5.84, "highest_NQR_line_MHz": 3.13}, "S3": {"Vzz_1e21_V_per_m2": -1.81, "asymmetry": 0.41, "Vzz_axis": "at 53° to its shortest bond (to Be)", "isotope": "33S", "quadrupole_coupling_size_MHz": 3.03, "highest_NQR_line_MHz": 1.56}, "S4": {"Vzz_1e21_V_per_m2": 1.38, "asymmetry": 0.39, "Vzz_axis": "at 69° to its shortest bond (to Zr)", "isotope": "33S", "quadrupole_coupling_size_MHz": 2.32, "highest_NQR_line_MHz": 1.19}, "S5": {"Vzz_1e21_V_per_m2": 4.22, "asymmetry": 0.65, "Vzz_axis": "towards a neighbouring Be", "isotope": "33S", "quadrupole_coupling_size_MHz": 7.08, "highest_NQR_line_MHz": 3.78}}}, "structure": {"cell": {"a": 3.919, "b": 17.315, "c": 12.8}, "sites": [["Ba", "4a", 0, 0.1182, 0], ["Ba", "4a", 0, 0.1241, 0.3584], ["Be", "4a", 0, 0.4386, 0.2675], ["Zr", "4a", 0, 0.1939, 0.6668], ["S", "4a", 0, 0.0458, 0.6806], ["S", "4a", 0, 0.3035, 0.0345], ["S", "4a", 0, 0.3138, 0.3061], ["S", "4a", 0, 0.3373, 0.6783], ["S", "4a", 0, 0.4966, 0.4058]], "relaxed_in": "r²SCAN+rVV10", "starting_structure": "a calculated one from the Alexandria database"}, "ground_state": {"method": "r²SCAN+rVV10", "program": "dft", "energy_above_hull_meV_per_atom": 56, "magnetic_order": "none"}, "notes_on_the_results": {"notes": ["By Löwdin's projections, S1's p orbital along the axis of Vzz holds 1.42 electrons, and the two across it 1.61 each on average; S2's p orbital along the axis of Vzz holds 1.63 electrons, and the two across it 1.55 each on average; S5's p orbital along the axis of Vzz holds 1.50 electrons, and the two across it 1.60 each on average. These counts move charge from anions to cations, so they compare only between sites with like neighbours, and to about 0.03 electron. In our tests an imbalance of under 0.2 electron followed the gradient poorly."]}, "run_times": {"this_property": ["r²SCAN+rVV10 single point with electric field gradients (18 atoms, 120 k-points): 17 s on 16 vCPUs (Intel Xeon).", "r²SCAN+rVV10 single point (18 atoms, 120 k-points): 17 s on 16 vCPUs (Intel Xeon).", "Together these used 9.1 vCPU-minutes."]}}